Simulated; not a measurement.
{"formula": "AgMn(SeO4)2", "space_group": "C2/m", "property": "band gap and magnetic moments under pressure", "method": {"name": "r²SCAN, from cells of slightly less and more volume with the shape and atoms relaxed, at 0 K", "program": "dft", "known_error": "In our tests of r²SCAN on nine mostly stiff crystals without moments, the gap's dE/d ln V was on average 1.0 eV from the measured one and its dE/dP 7 meV per GPa, though a soft crystal's error per GPa can be many times that, and those tests say nothing of a magnet's slopes."}, "notes": ["The remaining notes are on the crystal's structure and ground state.", "r²SCAN can choose the wrong magnetic order, or give one to a crystal that really has none."], "caution": "Some of these results are doubtful; see the notes after them.", "values": {"gap_slope_with_pressure_meV_per_GPa": null, "gap_slope_with_log_volume_eV": null, "least_direct_gap_slope_with_log_volume_eV": null, "log_moment_slope_with_log_volume": null, "hydrostatic_bulk_modulus_GPa": null}, "structure": {"cell": {"a": 7.993, "b": 5.551, "c": 7.284, "beta": 93.92}, "sites": [["Ag", "2a", 0, 0, 0], ["Mn", "2c", 0, 0, 0.5], ["Se", "4i", 0.3682, 0, 0.7259], ["O", "4i", 0.2342, 0, 0.5383], ["O", "4i", 0.2853, 0, 0.9217], ["O", "8j", 0.0136, 0.2566, 0.2935]], "relaxed_in": "r²SCAN", "starting_structure": "a calculated one, made by putting other elements into a structure from the Materials Project or the Crystallography Open Database and relaxing it with the learned potential PET-OMat"}, "ground_state": {"method": "r²SCAN", "program": "dft", "energy_above_hull_meV_per_atom": 67, "band_gap_eV": 0.65, "magnetic_order": "antiferromagnetic"}, "notes_on_the_results": {"notes": ["Under pressure the cell has a strain that costs next to nothing, so no slope is given.", "Its elastic constants didn't settle whether the structure is mechanically stable, and these results are for it with its symmetry kept.", "The remaining notes are on the crystal's structure and ground state.", "Without a U, the gap in r²SCAN of a compound with moments on an open d shell can be several times too narrow."]}, "run_times": {"this_property": ["r²SCAN relaxation in a fixed cell, 7 runs (24 atoms, 128 k-points, spin-polarised): from 2.5 min (9 steps) to 3.3 min (10 steps) on 16 vCPUs (AMD EPYC), summing to 21 min."]}}